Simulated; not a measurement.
{"material": "amorphous BaSiO₃ on GaN", "family": "amorphous insulators on GaN and silicon carbide", "design": {"channel": "GaN", "host": "Ba", "guest": "Si", "share": 0.5, "nitrogen": 0}, "what": "one periodic stack of amorphous BaSiO₃ and GaN(0001), with two interfaces", "formula": "Ba22Ga120H18N120O75Si22", "method": "Quenched from the melt with the learned potential PET-MAD, and partly relaxed in r²SCAN with the channel's inner planes held. The barriers use this stack's line-up, HSE06 edges for the channel, and dielectric-dependent PBE0 edges for the vibrating glass. The channel is two mirrored halves, whose backs are capped with hydrogen and face each other across a gap.", "check_against_measurements": {"summary": "Barriers for holes were compared with 18 photoemission values from three groups, mostly of simple oxides on GaN. A change of insulator within one group's values was 0.63 eV off, against 1.03 eV for predicting no change, but among the metal oxides alone it was hardly better than predicting no change. Barriers for electrons failed the same check (1.6 eV off, no better than no change), and oxynitrides, the interface's own dipole and the other properties are unchecked.", "properties": {"barrier for holes": {"bar": "missed, with an error in a change of 0.63 eV, where 0.5 was allowed and predicting no change gives 1.03", "least_change_taken_as_resolved": "0.65 eV"}}, "failed": {"barrier for electrons": "an error in a change of 1.63 eV, against a bar of 0.50 and 1.60 for predicting no change"}}, "known_limit": "Against 12 measured cases on GaN and SiC, ten of this method's conduction edges were within about 0.8 eV, as often high as low. MgO's was about 3 eV too low, and that of an oxide of Al and Ti 1.5 eV too high. So a change in the barrier for electrons between insulators was no better than predicting none.", "caveats": ["By our own rule, a cell is partly crystallised if its cations' strongest Bragg peak is over half a perfect crystal's. Glassy ones have 0.15 to 0.4 of it, and some lie between.", "The hybrid's gaps of these glasses can miss those of real films by about 2 eV either way. Silica's is 9.9 eV against a measured 8.9 (Afanas'ev and Stesmans, 2000), and MgO's barriers on GaN are 2.3 eV for holes and 0.1 for electrons, against a measured 1.2 and 2.8 (Supardan and colleagues, 2019)."], "against_photoemission": "This very pair wasn't compared. In the check's SiO₂ on GaN, the barrier for holes is within 0.1 eV of the median of 2 series of measurements (whose values span 1.2 eV). This design may miss by another amount.", "quench_ps": 13.8, "partly_crystallised": false, "strongest_bragg_peak_of_the_cations": 0.21, "barriers_ev": {"electrons": 2.382, "holes": 1.369}, "r2scan_gap_at_one_k_point_ev": 1.851, "largest_force_left_ev_angstrom": 0.138, "structure_from_learned_potential": {"lattice_angstrom": [[9.567, 5.524, 0.0], [-9.567, 5.524, 0.0], [0.0, 0.0, 49.904]], "sites_fractional": [["Ga", 0.0032, 0.5029, 0.5588], ["Ga", 0.1719, 0.8313, 0.5621], ["Ga", 0.9895, 0.9891, 0.562], ["Ga", 0.1648, 0.3319, 0.5603], ["Ga", 0.3519, 0.6708, 0.5649], ["Ga", 0.3045, 0.1407, 0.5622], ["Ga", 0.5009, 0.4983, 0.5555], ["Ga", 0.6914, 0.8439, 0.5637], ["Ga", 0.5049, 0.0031, 0.5662], ["Ga", 0.6624, 0.3349, 0.5674], ["Ga", 0.8419, 0.6726, 0.5649], ["Ga", 0.8364, 0.1746, 0.5602], ["N", 0.1792, 0.6659, 0.5498], ["N", 0.3368, 0.995, 0.5494], ["N", 0.1544, 0.1631, 0.5478], ["N", 0.3343, 0.4995, 0.549], ["N", 0.5147, 0.8391, 0.5516], ["N", 0.4876, 0.3223, 0.5516], ["N", 0.671, 0.6646, 0.5505], ["N", 0.8366, 0.0125, 0.5469], ["N", 0.6662, 0.1728, 0.551], ["N", 0.831, 0.499, 0.5503], ["N", 0.0056, 0.8309, 0.5491], ["N", 0.0034, 0.3388, 0.5476], ["Ga", 0.1694, 0.6672, 0.5104], ["Ga", 0.3344, 0.9988, 0.5105], ["Ga", 0.1648, 0.1658, 0.5096], ["Ga", 0.3318, 0.5006, 0.5095], ["Ga", 0.5027, 0.8354, 0.5118], ["Ga", 0.4988, 0.3293, 0.5107], ["Ga", 0.6696, 0.6689, 0.51], ["Ga", 0.8339, 0.0018, 0.5093], ["Ga", 0.6656, 0.1672, 0.5115], ["Ga", 0.8314, 0.4991, 0.511], ["Ga", 0.0009, 0.833, 0.5103], ["Ga", 0.9998, 0.3333, 0.5091], ["N", 0.0, 0.5, 0.4974], ["N", 0.1667, 0.8333, 0.4974], ["N", 0.0, 0.0, 0.4974], ["N", 0.1667, 0.3333, 0.4974], ["N", 0.3333, 0.6667, 0.4974], ["N", 0.3333, 0.1667, 0.4974], ["N", 0.5, 0.5, 0.4974], ["N", 0.6667, 0.8333, 0.4974], ["N", 0.5, 0.0, 0.4974], ["N", 0.6667, 0.3333, 0.4974], ["N", 0.8333, 0.6667, 0.4974], ["N", 0.8333, 0.1667, 0.4974], ["Ga", 0.0, 0.5, 0.4581], ["Ga", 0.1667, 0.8333, 0.4581], ["Ga", 0.0, 0.0, 0.4581], ["Ga", 0.1667, 0.3333, 0.4581], ["Ga", 0.3333, 0.6667, 0.4581], ["Ga", 0.3333, 0.1667, 0.4581], ["Ga", 0.5, 0.5, 0.4581], ["Ga", 0.6667, 0.8333, 0.4581], ["Ga", 0.5, 0.0, 0.4581], ["Ga", 0.6667, 0.3333, 0.4581], ["Ga", 0.8333, 0.6667, 0.4581], ["Ga", 0.8333, 0.1667, 0.4581], ["N", 0.1667, 0.6667, 0.4453], ["N", 0.3333, 1.0, 0.4453], ["N", 0.1667, 0.1667, 0.4453], ["N", 0.3333, 0.5, 0.4453], ["N", 0.5, 0.8333, 0.4453], ["N", 0.5, 0.3333, 0.4453], ["N", 0.6667, 0.6667, 0.4453], ["N", 0.8333, 1.0, 0.4453], ["N", 0.6667, 0.1667, 0.4453], ["N", 0.8333, 0.5, 0.4453], ["N", 0.0, 0.8333, 0.4453], ["N", 1.0, 0.3333, 0.4453], ["Ga", 0.1667, 0.6667, 0.4061], ["Ga", 0.3333, 1.0, 0.4061], ["Ga", 0.1667, 0.1667, 0.4061], ["Ga", 0.3333, 0.5, 0.4061], ["Ga", 0.5, 0.8333, 0.4061], ["Ga", 0.5, 0.3333, 0.4061], ["Ga", 0.6667, 0.6667, 0.4061], ["Ga", 0.8333, 1.0, 0.4061], ["Ga", 0.6667, 0.1667, 0.4061], ["Ga", 0.8333, 0.5, 0.4061], ["Ga", 0.0, 0.8333, 0.4061], ["Ga", 1.0, 0.3333, 0.4061], ["N", 0.0, 0.5, 0.3933], ["N", 0.1667, 0.8333, 0.3933], ["N", 0.0, 0.0, 0.3933], ["N", 0.1667, 0.3333, 0.3933], ["N", 0.3333, 0.6667, 0.3933], ["N", 0.3333, 0.1667, 0.3933], ["N", 0.5, 0.5, 0.3933], ["N", 0.6667, 0.8333, 0.3933], ["N", 0.5, 0.0, 0.3933], ["N", 0.6667, 0.3333, 0.3933], ["N", 0.8333, 0.6667, 0.3933], ["N", 0.8333, 0.1667, 0.3933], ["Ga", 0.0, 0.5, 0.3541], ["Ga", 0.1667, 0.8333, 0.3541], ["Ga", 0.0, 0.0, 0.3541], ["Ga", 0.1667, 0.3333, 0.3541], ["Ga", 0.3333, 0.6667, 0.3541], ["Ga", 0.3333, 0.1667, 0.3541], ["Ga", 0.5, 0.5, 0.3541], ["Ga", 0.6667, 0.8333, 0.3541], ["Ga", 0.5, 0.0, 0.3541], ["Ga", 0.6667, 0.3333, 0.3541], ["Ga", 0.8333, 0.6667, 0.3541], ["Ga", 0.8333, 0.1667, 0.3541], ["N", 0.1667, 0.6667, 0.3412], ["N", 0.3333, 1.0, 0.3412], ["N", 0.1667, 0.1667, 0.3412], ["N", 0.3333, 0.5, 0.3412], ["N", 0.5, 0.8333, 0.3412], ["N", 0.5, 0.3333, 0.3412], ["N", 0.6667, 0.6667, 0.3412], ["N", 0.8333, 1.0, 0.3412], ["N", 0.6667, 0.1667, 0.3412], ["N", 0.8333, 0.5, 0.3412], ["N", 0.0, 0.8333, 0.3412], ["N", 1.0, 0.3333, 0.3412], ["H", 0.3333, 1.0, 0.3208], ["H", 0.1667, 0.1667, 0.3208], ["H", 0.3333, 0.5, 0.3208], ["H", 0.5, 0.8333, 0.3208], ["H", 0.6667, 0.6667, 0.3208], ["H", 0.6667, 0.1667, 0.3208], ["H", 0.8333, 0.5, 0.3208], ["H", 0.0, 0.8333, 0.3208], ["H", 1.0, 0.3333, 0.3208], ["Ga", 0.9966, 0.4932, 0.9947], ["Ga", 0.1621, 0.8309, 0.999], ["Ga", 0.0004, 0.0067, 0.0005], ["Ga", 0.1784, 0.3294, 0.9994], ["Ga", 0.3345, 0.6673, 0.0019], ["Ga", 0.3355, 0.1587, 0.0019], ["Ga", 0.5, 0.4958, 0.0057], ["Ga", 0.6668, 0.8332, 0.0002], ["Ga", 0.4988, 0.9922, 0.0007], ["Ga", 0.6832, 0.3199, 0.9992], ["Ga", 0.8363, 0.6694, 0.9998], ["Ga", 0.827, 0.1721, 0.0003], ["N", 0.1611, 0.6608, 0.011], ["N", 0.3313, 0.9906, 0.0129], ["N", 0.1723, 0.1658, 0.0141], ["N", 0.3354, 0.5003, 0.0141], ["N", 0.5004, 0.829, 0.0146], ["N", 0.5103, 0.3309, 0.0111], ["N", 0.6675, 0.6651, 0.0126], ["N", 0.8305, 0.0032, 0.0124], ["N", 0.6558, 0.1532, 0.0164], ["N", 0.8367, 0.4997, 0.011], ["N", 0.9993, 0.8382, 0.0132], ["N", 0.0094, 0.3343, 0.0102], ["Ga", 0.1646, 0.6654, 0.0509], ["Ga", 0.3332, 0.9976, 0.052], ["Ga", 0.1668, 0.1666, 0.0525], ["Ga", 0.3322, 0.5001, 0.053], ["Ga", 0.5005, 0.8337, 0.0527], ["Ga", 0.502, 0.3316, 0.0521], ["Ga", 0.6684, 0.6683, 0.0524], ["Ga", 0.8328, 0.0009, 0.0517], ["Ga", 0.6651, 0.1647, 0.0536], ["Ga", 0.8346, 0.5, 0.051], ["Ga", 0.0008, 0.8348, 0.0519], ["Ga", 0.0018, 0.3345, 0.0507], ["N", 0.0, 0.5, 0.0649], ["N", 0.1667, 0.8333, 0.0649], ["N", 0.0, 0.0, 0.0649], ["N", 0.1667, 0.3333, 0.0649], ["N", 0.3333, 0.6667, 0.0649], ["N", 0.3333, 0.1667, 0.0649], ["N", 0.5, 0.5, 0.0649], ["N", 0.6667, 0.8333, 0.0649], ["N", 0.5, 0.0, 0.0649], ["N", 0.6667, 0.3333, 0.0649], ["N", 0.8333, 0.6667, 0.0649], ["N", 0.8333, 0.1667, 0.0649], ["Ga", 0.0, 0.5, 0.1041], ["Ga", 0.1667, 0.8333, 0.1041], ["Ga", 0.0, 0.0, 0.1041], ["Ga", 0.1667, 0.3333, 0.1041], ["Ga", 0.3333, 0.6667, 0.1041], ["Ga", 0.3333, 0.1667, 0.1041], ["Ga", 0.5, 0.5, 0.1041], ["Ga", 0.6667, 0.8333, 0.1041], ["Ga", 0.5, 0.0, 0.1041], ["Ga", 0.6667, 0.3333, 0.1041], ["Ga", 0.8333, 0.6667, 0.1041], ["Ga", 0.8333, 0.1667, 0.1041], ["N", 0.1667, 0.6667, 0.1169], ["N", 0.3333, 1.0, 0.1169], ["N", 0.1667, 0.1667, 0.1169], ["N", 0.3333, 0.5, 0.1169], ["N", 0.5, 0.8333, 0.1169], ["N", 0.5, 0.3333, 0.1169], ["N", 0.6667, 0.6667, 0.1169], ["N", 0.8333, 1.0, 0.1169], ["N", 0.6667, 0.1667, 0.1169], ["N", 0.8333, 0.5, 0.1169], ["N", 0.0, 0.8333, 0.1169], ["N", 1.0, 0.3333, 0.1169], ["Ga", 0.1667, 0.6667, 0.1561], ["Ga", 0.3333, 1.0, 0.1561], ["Ga", 0.1667, 0.1667, 0.1561], ["Ga", 0.3333, 0.5, 0.1561], ["Ga", 0.5, 0.8333, 0.1561], ["Ga", 0.5, 0.3333, 0.1561], ["Ga", 0.6667, 0.6667, 0.1561], ["Ga", 0.8333, 1.0, 0.1561], ["Ga", 0.6667, 0.1667, 0.1561], ["Ga", 0.8333, 0.5, 0.1561], ["Ga", 0.0, 0.8333, 0.1561], ["Ga", 1.0, 0.3333, 0.1561], ["N", 0.0, 0.5, 0.169], ["N", 0.1667, 0.8333, 0.169], ["N", 0.0, 0.0, 0.169], ["N", 0.1667, 0.3333, 0.169], ["N", 0.3333, 0.6667, 0.169], ["N", 0.3333, 0.1667, 0.169], ["N", 0.5, 0.5, 0.169], ["N", 0.6667, 0.8333, 0.169], ["N", 0.5, 0.0, 0.169], ["N", 0.6667, 0.3333, 0.169], ["N", 0.8333, 0.6667, 0.169], ["N", 0.8333, 0.1667, 0.169], ["Ga", 0.0, 0.5, 0.2082], ["Ga", 0.1667, 0.8333, 0.2082], ["Ga", 0.0, 0.0, 0.2082], ["Ga", 0.1667, 0.3333, 0.2082], ["Ga", 0.3333, 0.6667, 0.2082], ["Ga", 0.3333, 0.1667, 0.2082], ["Ga", 0.5, 0.5, 0.2082], ["Ga", 0.6667, 0.8333, 0.2082], ["Ga", 0.5, 0.0, 0.2082], ["Ga", 0.6667, 0.3333, 0.2082], ["Ga", 0.8333, 0.6667, 0.2082], ["Ga", 0.8333, 0.1667, 0.2082], ["N", 0.1667, 0.6667, 0.221], ["N", 0.3333, 1.0, 0.221], ["N", 0.1667, 0.1667, 0.221], ["N", 0.3333, 0.5, 0.221], ["N", 0.5, 0.8333, 0.221], ["N", 0.5, 0.3333, 0.221], ["N", 0.6667, 0.6667, 0.221], ["N", 0.8333, 1.0, 0.221], ["N", 0.6667, 0.1667, 0.221], ["N", 0.8333, 0.5, 0.221], ["N", 0.0, 0.8333, 0.221], ["N", 1.0, 0.3333, 0.221], ["H", 0.3333, 1.0, 0.2414], ["H", 0.1667, 0.1667, 0.2414], ["H", 0.3333, 0.5, 0.2414], ["H", 0.5, 0.8333, 0.2414], ["H", 0.6667, 0.6667, 0.2414], ["H", 0.6667, 0.1667, 0.2414], ["H", 0.8333, 0.5, 0.2414], ["H", 0.0, 0.8333, 0.2414], ["H", 1.0, 0.3333, 0.2414], ["O", 0.4977, 0.8158, 0.9207], ["O", 0.1842, 0.9705, 0.8741], ["O", 0.4854, 0.5425, 0.6393], ["Si", 0.4491, 0.6631, 0.6305], ["Ba", 0.682, 0.3429, 0.8527], ["Si", 0.0683, 0.4961, 0.8762], ["O", 0.9383, 0.8227, 0.8468], ["O", 0.7925, 0.3678, 0.676], ["Ba", 0.446, 0.4999, 0.6904], ["O", 0.1536, 0.3458, 0.5977], ["O", 0.1928, 0.6469, 0.8857], ["O", 0.9716, 0.4807, 0.8507], ["Ba", 0.6681, 0.5223, 0.7569], ["Ba", 0.8745, 0.9271, 0.7649], ["O", 0.1784, 0.9813, 0.8211], ["O", 0.4193, 0.2114, 0.8385], ["O", 0.321, 0.654, 0.6477], ["Si", 0.7932, 0.774, 0.8282], ["Si", 0.6652, 0.9595, 0.8357], ["O", 0.335, 0.1498, 0.9657], ["O", 0.8195, 0.722, 0.7999], ["O", 0.959, 0.4345, 0.9048], ["O", 0.6331, 0.4978, 0.8929], ["O", 0.155, 0.3551, 0.7078], ["Ba", 0.988, 0.0447, 0.6275], ["O", 0.3381, 0.8045, 0.7767], ["O", 0.5612, 0.2302, 0.8999], ["Ba", 0.2367, 0.5269, 0.9274], ["Ba", 0.7313, 0.5417, 0.6445], ["Ba", 0.4332, 0.9867, 0.7327], ["O", 0.6383, 0.3482, 0.6032], ["O", 0.4238, 0.7535, 0.7172], ["O", 0.6564, 0.4778, 0.7039], ["Si", 0.9919, 0.7792, 0.9459], ["O", 0.7804, 0.2652, 0.9735], ["O", 0.0045, 0.5047, 0.9563], ["Ba", 0.9924, 0.2476, 0.8287], ["Si", 0.0208, 0.647, 0.611], ["Ba", 0.3782, 0.2949, 0.6187], ["O", 0.5904, 0.8121, 0.64], ["O", 0.1825, 0.1825, 0.9273], ["O", 0.9037, 0.0766, 0.9175], ["Si", 0.9872, 0.6218, 0.7385], ["Si", 0.7118, 0.8589, 0.6633], ["Ba", 0.4024, 0.6126, 0.8368], ["O", 0.3226, 0.2041, 0.7894], ["O", 0.3136, 0.7968, 0.8297], ["O", 0.0011, 0.3274, 0.641], ["O", 0.8509, 0.7027, 0.964], ["O", 0.7832, 0.0264, 0.6652], ["O", 0.2047, 0.0744, 0.5939], ["O", 0.0052, 0.0792, 0.967], ["O", 0.3167, 0.0012, 0.6887], ["Si", 0.9155, 0.5046, 0.9298], ["Si", 0.3235, 0.1438, 0.6786], ["O", 0.2689, 0.4154, 0.7993], ["O", 0.9925, 0.9052, 0.9289], ["Ba", 0.2912, 0.2484, 0.8784], ["O", 0.3648, 0.6899, 0.9654], ["O", 0.0404, 0.0849, 0.7241], ["O", 0.1204, 0.6951, 0.7186], ["O", 0.1581, 0.7761, 0.5979], ["Si", 0.5843, 0.7952, 0.7221], ["Si", 0.3372, 0.1132, 0.8136], ["O", 0.4635, 0.2551, 0.663], ["Ba", 0.0273, 0.8623, 0.6944], ["Si", 0.0911, 0.9704, 0.8497], ["Si", 0.4059, 0.8842, 0.8039], ["Ba", 0.3223, 0.8907, 0.638], ["O", 0.4596, 0.3576, 0.9315], ["O", 0.514, 0.9711, 0.9639], ["O", 0.743, 0.417, 0.9329], ["O", 0.585, 0.6761, 0.7412], ["O", 0.021, 0.5761, 0.7672], ["Si", 0.7286, 0.3812, 0.7046], ["Si", 0.1792, 0.2356, 0.7215], ["Si", 0.0178, 0.3484, 0.6097], ["O", 0.6441, 0.233, 0.7201], ["O", 0.4247, 0.6624, 0.5982], ["O", 0.257, 0.3126, 0.7503], ["Ba", 0.7197, 0.1427, 0.9276], ["O", 0.6591, 0.6603, 0.8443], ["O", 0.0266, 0.658, 0.643], ["O", 0.0735, 0.1049, 0.8519], ["O", 0.7892, 0.9237, 0.8254], ["O", 0.1456, 0.4027, 0.873], ["O", 0.9163, 0.7209, 0.7416], ["O", 0.6439, 0.7801, 0.6921], ["O", 0.305, 0.2243, 0.7058], ["Ba", 0.098, 0.5246, 0.6767], ["O", 0.1321, 0.8278, 0.9629], ["O", 0.9694, 0.6663, 0.9223], ["O", 0.8279, 0.8139, 0.6568], ["O", 0.017, 0.4967, 0.5993], ["O", 0.0593, 0.1613, 0.7861], ["Ba", 0.3702, 0.9009, 0.8808], ["O", 0.8809, 0.6405, 0.5998], ["Si", 0.222, 0.2721, 0.7824], ["Ba", 0.7237, 0.7764, 0.8957], ["Ba", 0.055, 0.6919, 0.8117], ["Si", 0.315, 0.2597, 0.9486], ["O", 0.8411, 0.8762, 0.588], ["Ba", 0.2561, 0.5756, 0.7519], ["Si", 0.5051, 0.8262, 0.9528], ["O", 0.8712, 0.4707, 0.7243], ["O", 0.8768, 0.2134, 0.5969], ["O", 0.2806, 0.3645, 0.9663], ["O", 0.5608, 0.9006, 0.809], ["O", 0.4992, 0.0091, 0.6022], ["O", 0.4252, 0.042, 0.8017], ["Ba", 0.8533, 0.1744, 0.7069], ["Ba", 0.6912, 0.1807, 0.6347], ["O", 0.6447, 0.8258, 0.9637], ["Si", 0.014, 0.0605, 0.9349], ["Si", 0.6003, 0.3774, 0.9141], ["O", 0.6824, 0.9521, 0.7335], ["O", 0.5851, 0.8654, 0.8616], ["O", 0.1875, 0.0954, 0.6594], ["O", 0.7266, 0.1239, 0.8404]]}, "structure_after_r2scan": {"lattice_angstrom": [[9.567, 5.524, 0.0], [-9.567, 5.524, 0.0], [0.0, 0.0, 49.904]], "sites_fractional": [["Ga", 0.0009, 0.504, 0.5589], ["Ga", 0.1697, 0.8316, 0.5624], ["Ga", 0.0, 0.9928, 0.5649], ["Ga", 0.1624, 0.334, 0.5602], ["Ga", 0.3477, 0.6722, 0.5645], ["Ga", 0.2986, 0.1416, 0.5602], ["Ga", 0.4992, 0.4981, 0.5558], ["Ga", 0.6932, 0.8459, 0.5637], ["Ga", 0.5023, 0.0051, 0.5667], ["Ga", 0.6604, 0.3358, 0.5669], ["Ga", 0.8405, 0.6745, 0.5647], ["Ga", 0.8346, 0.1745, 0.5602], ["N", 0.1765, 0.6668, 0.5497], ["N", 0.3338, 0.996, 0.5495], ["N", 0.1558, 0.1708, 0.5464], ["N", 0.3337, 0.5019, 0.5493], ["N", 0.514, 0.8407, 0.5521], ["N", 0.4851, 0.3219, 0.5513], ["N", 0.6691, 0.6647, 0.5503], ["N", 0.8417, 0.0147, 0.5479], ["N", 0.6642, 0.1728, 0.551], ["N", 0.8295, 0.5, 0.5502], ["N", 0.0046, 0.8316, 0.5492], ["N", 0.0012, 0.3404, 0.5476], ["Ga", 0.1689, 0.6674, 0.5104], ["Ga", 0.334, 0.9985, 0.5105], ["Ga", 0.1643, 0.1666, 0.509], ["Ga", 0.3315, 0.5005, 0.5097], ["Ga", 0.5031, 0.8358, 0.5121], ["Ga", 0.4984, 0.3294, 0.5106], ["Ga", 0.6695, 0.6689, 0.5101], ["Ga", 0.8354, 0.0024, 0.51], ["Ga", 0.6653, 0.1671, 0.5116], ["Ga", 0.8315, 0.4995, 0.511], ["Ga", 0.0007, 0.8337, 0.5106], ["Ga", 0.9996, 0.3334, 0.5092], ["N", 0.0, 0.5, 0.4974], ["N", 0.1667, 0.8333, 0.4974], ["N", 0.0, 0.0, 0.4974], ["N", 0.1667, 0.3333, 0.4974], ["N", 0.3333, 0.6667, 0.4974], ["N", 0.3333, 0.1667, 0.4974], ["N", 0.5, 0.5, 0.4974], ["N", 0.6667, 0.8333, 0.4974], ["N", 0.5, 0.0, 0.4974], ["N", 0.6667, 0.3333, 0.4974], ["N", 0.8333, 0.6667, 0.4974], ["N", 0.8333, 0.1667, 0.4974], ["Ga", 0.0, 0.5, 0.4581], ["Ga", 0.1667, 0.8333, 0.4581], ["Ga", 0.0, 0.0, 0.4581], ["Ga", 0.1667, 0.3333, 0.4581], ["Ga", 0.3333, 0.6667, 0.4581], ["Ga", 0.3333, 0.1667, 0.4581], ["Ga", 0.5, 0.5, 0.4581], ["Ga", 0.6667, 0.8333, 0.4581], ["Ga", 0.5, 0.0, 0.4581], ["Ga", 0.6667, 0.3333, 0.4581], ["Ga", 0.8333, 0.6667, 0.4581], ["Ga", 0.8333, 0.1667, 0.4581], ["N", 0.1667, 0.6667, 0.4453], ["N", 0.3333, 1.0, 0.4453], ["N", 0.1667, 0.1667, 0.4453], ["N", 0.3333, 0.5, 0.4453], ["N", 0.5, 0.8333, 0.4453], ["N", 0.5, 0.3333, 0.4453], ["N", 0.6667, 0.6667, 0.4453], ["N", 0.8333, 1.0, 0.4453], ["N", 0.6667, 0.1667, 0.4453], ["N", 0.8333, 0.5, 0.4453], ["N", 0.0, 0.8333, 0.4453], ["N", 1.0, 0.3333, 0.4453], ["Ga", 0.1667, 0.6667, 0.4061], ["Ga", 0.3333, 1.0, 0.4061], ["Ga", 0.1667, 0.1667, 0.4061], ["Ga", 0.3333, 0.5, 0.4061], ["Ga", 0.5, 0.8333, 0.4061], ["Ga", 0.5, 0.3333, 0.4061], ["Ga", 0.6667, 0.6667, 0.4061], ["Ga", 0.8333, 1.0, 0.4061], ["Ga", 0.6667, 0.1667, 0.4061], ["Ga", 0.8333, 0.5, 0.4061], ["Ga", 0.0, 0.8333, 0.4061], ["Ga", 1.0, 0.3333, 0.4061], ["N", 0.0, 0.5, 0.3933], ["N", 0.1667, 0.8333, 0.3933], ["N", 0.0, 0.0, 0.3933], ["N", 0.1667, 0.3333, 0.3933], ["N", 0.3333, 0.6667, 0.3933], ["N", 0.3333, 0.1667, 0.3933], ["N", 0.5, 0.5, 0.3933], ["N", 0.6667, 0.8333, 0.3933], ["N", 0.5, 0.0, 0.3933], ["N", 0.6667, 0.3333, 0.3933], ["N", 0.8333, 0.6667, 0.3933], ["N", 0.8333, 0.1667, 0.3933], ["Ga", 0.0, 0.5, 0.3541], ["Ga", 0.1667, 0.8333, 0.3541], ["Ga", 0.0, 0.0, 0.3541], ["Ga", 0.1667, 0.3333, 0.3541], ["Ga", 0.3333, 0.6667, 0.3541], ["Ga", 0.3333, 0.1667, 0.3541], ["Ga", 0.5, 0.5, 0.3541], ["Ga", 0.6667, 0.8333, 0.3541], ["Ga", 0.5, 0.0, 0.3541], ["Ga", 0.6667, 0.3333, 0.3541], ["Ga", 0.8333, 0.6667, 0.3541], ["Ga", 0.8333, 0.1667, 0.3541], ["N", 0.1667, 0.6667, 0.3412], ["N", 0.3333, 1.0, 0.3412], ["N", 0.1667, 0.1667, 0.3412], ["N", 0.3333, 0.5, 0.3412], ["N", 0.5, 0.8333, 0.3412], ["N", 0.5, 0.3333, 0.3412], ["N", 0.6667, 0.6667, 0.3412], ["N", 0.8333, 1.0, 0.3412], ["N", 0.6667, 0.1667, 0.3412], ["N", 0.8333, 0.5, 0.3412], ["N", 0.0, 0.8333, 0.3412], ["N", 1.0, 0.3333, 0.3412], ["H", 0.3333, 1.0, 0.3208], ["H", 0.1667, 0.1667, 0.3208], ["H", 0.3333, 0.5, 0.3208], ["H", 0.5, 0.8333, 0.3208], ["H", 0.6667, 0.6667, 0.3208], ["H", 0.6667, 0.1667, 0.3208], ["H", 0.8333, 0.5, 0.3208], ["H", 0.0, 0.8333, 0.3208], ["H", 1.0, 0.3333, 0.3208], ["Ga", 0.9963, 0.4956, 0.9949], ["Ga", 0.1613, 0.8322, 0.9985], ["Ga", 0.9991, 0.0078, 0.0003], ["Ga", 0.1768, 0.3304, 0.9994], ["Ga", 0.3339, 0.668, 0.0019], ["Ga", 0.3341, 0.1595, 0.0013], ["Ga", 0.5, 0.4969, 0.0054], ["Ga", 0.6658, 0.8335, 0.9999], ["Ga", 0.499, 0.9934, 0.0006], ["Ga", 0.6822, 0.3204, 0.9987], ["Ga", 0.8358, 0.6702, 1.0], ["Ga", 0.8263, 0.1726, 0.9996], ["N", 0.161, 0.6628, 0.011], ["N", 0.331, 0.992, 0.0126], ["N", 0.1714, 0.1666, 0.014], ["N", 0.335, 0.5007, 0.014], ["N", 0.5001, 0.8299, 0.0146], ["N", 0.5091, 0.3312, 0.0108], ["N", 0.6671, 0.6661, 0.0127], ["N", 0.8294, 0.0037, 0.0123], ["N", 0.6564, 0.1547, 0.0162], ["N", 0.8356, 0.4998, 0.011], ["N", 0.9993, 0.8395, 0.0131], ["N", 0.0078, 0.3355, 0.0101], ["Ga", 0.1645, 0.6658, 0.0509], ["Ga", 0.3331, 0.9978, 0.0517], ["Ga", 0.1667, 0.1666, 0.0524], ["Ga", 0.3321, 0.5002, 0.0529], ["Ga", 0.5006, 0.8339, 0.0526], ["Ga", 0.502, 0.3315, 0.0518], ["Ga", 0.6683, 0.6684, 0.0524], ["Ga", 0.8325, 0.0011, 0.0515], ["Ga", 0.6651, 0.1648, 0.0535], ["Ga", 0.8343, 0.4998, 0.051], ["Ga", 0.0008, 0.8351, 0.0518], ["Ga", 0.0014, 0.3345, 0.0506], ["N", 0.0, 0.5, 0.0649], ["N", 0.1667, 0.8333, 0.0649], ["N", 0.0, 0.0, 0.0649], ["N", 0.1667, 0.3333, 0.0649], ["N", 0.3333, 0.6667, 0.0649], ["N", 0.3333, 0.1667, 0.0649], ["N", 0.5, 0.5, 0.0649], ["N", 0.6667, 0.8333, 0.0649], ["N", 0.5, 0.0, 0.0649], ["N", 0.6667, 0.3333, 0.0649], ["N", 0.8333, 0.6667, 0.0649], ["N", 0.8333, 0.1667, 0.0649], ["Ga", 0.0, 0.5, 0.1041], ["Ga", 0.1667, 0.8333, 0.1041], ["Ga", 0.0, 0.0, 0.1041], ["Ga", 0.1667, 0.3333, 0.1041], ["Ga", 0.3333, 0.6667, 0.1041], ["Ga", 0.3333, 0.1667, 0.1041], ["Ga", 0.5, 0.5, 0.1041], ["Ga", 0.6667, 0.8333, 0.1041], ["Ga", 0.5, 0.0, 0.1041], ["Ga", 0.6667, 0.3333, 0.1041], ["Ga", 0.8333, 0.6667, 0.1041], ["Ga", 0.8333, 0.1667, 0.1041], ["N", 0.1667, 0.6667, 0.1169], ["N", 0.3333, 1.0, 0.1169], ["N", 0.1667, 0.1667, 0.1169], ["N", 0.3333, 0.5, 0.1169], ["N", 0.5, 0.8333, 0.1169], ["N", 0.5, 0.3333, 0.1169], ["N", 0.6667, 0.6667, 0.1169], ["N", 0.8333, 1.0, 0.1169], ["N", 0.6667, 0.1667, 0.1169], ["N", 0.8333, 0.5, 0.1169], ["N", 0.0, 0.8333, 0.1169], ["N", 1.0, 0.3333, 0.1169], ["Ga", 0.1667, 0.6667, 0.1561], ["Ga", 0.3333, 1.0, 0.1561], ["Ga", 0.1667, 0.1667, 0.1561], ["Ga", 0.3333, 0.5, 0.1561], ["Ga", 0.5, 0.8333, 0.1561], ["Ga", 0.5, 0.3333, 0.1561], ["Ga", 0.6667, 0.6667, 0.1561], ["Ga", 0.8333, 1.0, 0.1561], ["Ga", 0.6667, 0.1667, 0.1561], ["Ga", 0.8333, 0.5, 0.1561], ["Ga", 0.0, 0.8333, 0.1561], ["Ga", 1.0, 0.3333, 0.1561], ["N", 0.0, 0.5, 0.169], ["N", 0.1667, 0.8333, 0.169], ["N", 0.0, 0.0, 0.169], ["N", 0.1667, 0.3333, 0.169], ["N", 0.3333, 0.6667, 0.169], ["N", 0.3333, 0.1667, 0.169], ["N", 0.5, 0.5, 0.169], ["N", 0.6667, 0.8333, 0.169], ["N", 0.5, 0.0, 0.169], ["N", 0.6667, 0.3333, 0.169], ["N", 0.8333, 0.6667, 0.169], ["N", 0.8333, 0.1667, 0.169], ["Ga", 0.0, 0.5, 0.2082], ["Ga", 0.1667, 0.8333, 0.2082], ["Ga", 0.0, 0.0, 0.2082], ["Ga", 0.1667, 0.3333, 0.2082], ["Ga", 0.3333, 0.6667, 0.2082], ["Ga", 0.3333, 0.1667, 0.2082], ["Ga", 0.5, 0.5, 0.2082], ["Ga", 0.6667, 0.8333, 0.2082], ["Ga", 0.5, 0.0, 0.2082], ["Ga", 0.6667, 0.3333, 0.2082], ["Ga", 0.8333, 0.6667, 0.2082], ["Ga", 0.8333, 0.1667, 0.2082], ["N", 0.1667, 0.6667, 0.221], ["N", 0.3333, 1.0, 0.221], ["N", 0.1667, 0.1667, 0.221], ["N", 0.3333, 0.5, 0.221], ["N", 0.5, 0.8333, 0.221], ["N", 0.5, 0.3333, 0.221], ["N", 0.6667, 0.6667, 0.221], ["N", 0.8333, 1.0, 0.221], ["N", 0.6667, 0.1667, 0.221], ["N", 0.8333, 0.5, 0.221], ["N", 0.0, 0.8333, 0.221], ["N", 1.0, 0.3333, 0.221], ["H", 0.3333, 1.0, 0.2414], ["H", 0.1667, 0.1667, 0.2414], ["H", 0.3333, 0.5, 0.2414], ["H", 0.5, 0.8333, 0.2414], ["H", 0.6667, 0.6667, 0.2414], ["H", 0.6667, 0.1667, 0.2414], ["H", 0.8333, 0.5, 0.2414], ["H", 0.0, 0.8333, 0.2414], ["H", 1.0, 0.3333, 0.2414], ["O", 0.4934, 0.8158, 0.9207], ["O", 0.1758, 0.9889, 0.8738], ["O", 0.4764, 0.528, 0.6355], ["Si", 0.4307, 0.6452, 0.6303], ["Ba", 0.6751, 0.3532, 0.8529], ["Si", 0.0612, 0.5067, 0.8766], ["O", 0.9288, 0.8413, 0.8471], ["O", 0.7883, 0.3867, 0.6776], ["Ba", 0.4229, 0.4962, 0.689], ["O", 0.1432, 0.3397, 0.5978], ["O", 0.1831, 0.6565, 0.887], ["O", 0.9653, 0.4936, 0.8511], ["Ba", 0.6379, 0.5287, 0.7569], ["Ba", 0.873, 0.9403, 0.7662], ["O", 0.1677, 0.997, 0.8207], ["O", 0.4111, 0.2272, 0.8383], ["O", 0.3081, 0.6234, 0.6508], ["Si", 0.7818, 0.7897, 0.829], ["Si", 0.6546, 0.9753, 0.8361], ["O", 0.3288, 0.1504, 0.9651], ["O", 0.8043, 0.7331, 0.8008], ["O", 0.9506, 0.437, 0.9049], ["O", 0.626, 0.502, 0.8932], ["O", 0.1382, 0.3481, 0.7063], ["Ba", 0.9626, 0.0415, 0.6289], ["O", 0.3188, 0.8111, 0.7786], ["O", 0.5558, 0.2345, 0.8997], ["Ba", 0.2292, 0.531, 0.9273], ["Ba", 0.7261, 0.55, 0.643], ["Ba", 0.4069, 0.0025, 0.735], ["O", 0.6337, 0.354, 0.6025], ["O", 0.4114, 0.7906, 0.7181], ["O", 0.6266, 0.4683, 0.7042], ["Si", 0.9877, 0.7805, 0.9459], ["O", 0.7761, 0.2618, 0.9727], ["O", 0.9982, 0.506, 0.9565], ["Ba", 0.9837, 0.2644, 0.8278], ["Si", 0.0229, 0.6513, 0.6112], ["Ba", 0.3611, 0.2709, 0.6182], ["O", 0.567, 0.7992, 0.6398], ["O", 0.1753, 0.183, 0.9269], ["O", 0.8966, 0.0755, 0.9175], ["Si", 0.9575, 0.613, 0.7407], ["Si", 0.6857, 0.8547, 0.6637], ["Ba", 0.3924, 0.6308, 0.8371], ["O", 0.3152, 0.2182, 0.789], ["O", 0.3012, 0.8142, 0.8315], ["O", 0.9873, 0.3239, 0.6411], ["O", 0.8481, 0.7045, 0.9643], ["O", 0.7523, 0.0222, 0.6649], ["O", 0.1654, 0.0589, 0.5901], ["O", 0.001, 0.0801, 0.9669], ["O", 0.2826, 0.9832, 0.6892], ["Si", 0.9077, 0.5058, 0.9302], ["Si", 0.3029, 0.1293, 0.6776], ["O", 0.2697, 0.4361, 0.7964], ["O", 0.9893, 0.9068, 0.9288], ["Ba", 0.2842, 0.2653, 0.8782], ["O", 0.3613, 0.6906, 0.9654], ["O", 0.0323, 0.082, 0.724], ["O", 0.0827, 0.6745, 0.7189], ["O", 0.1622, 0.7799, 0.5984], ["Si", 0.5602, 0.799, 0.7222], ["Si", 0.3275, 0.1278, 0.8136], ["O", 0.4467, 0.222, 0.6611], ["Ba", 0.0046, 0.8523, 0.6953], ["Si", 0.0824, 0.9884, 0.8494], ["Si", 0.3913, 0.8959, 0.8052], ["Ba", 0.3287, 0.873, 0.6403], ["O", 0.451, 0.3589, 0.9311], ["O", 0.5117, 0.9717, 0.9639], ["O", 0.735, 0.4195, 0.9333], ["O", 0.5305, 0.659, 0.7387], ["O", 0.003, 0.576, 0.7691], ["Si", 0.7065, 0.379, 0.7054], ["Si", 0.1687, 0.2338, 0.7205], ["Si", 0.0097, 0.3472, 0.6099], ["O", 0.6229, 0.2204, 0.7167], ["O", 0.3954, 0.6627, 0.5996], ["O", 0.2523, 0.3168, 0.7484], ["Ba", 0.711, 0.1427, 0.9265], ["O", 0.6488, 0.6784, 0.8457], ["O", 0.027, 0.6622, 0.643], ["O", 0.0682, 0.125, 0.8507], ["O", 0.7776, 0.9388, 0.8253], ["O", 0.1422, 0.4174, 0.8724], ["O", 0.894, 0.7192, 0.7432], ["O", 0.6114, 0.7764, 0.6919], ["O", 0.2925, 0.2208, 0.7039], ["Ba", 0.0762, 0.5166, 0.6776], ["O", 0.1296, 0.8284, 0.9624], ["O", 0.9623, 0.667, 0.9224], ["O", 0.8052, 0.8134, 0.6581], ["O", 0.016, 0.499, 0.5994], ["O", 0.0539, 0.1822, 0.7849], ["Ba", 0.3555, 0.913, 0.8827], ["O", 0.8837, 0.6443, 0.5995], ["Si", 0.2178, 0.2885, 0.781], ["Ba", 0.7175, 0.7866, 0.8962], ["Ba", 0.0419, 0.7041, 0.8123], ["Si", 0.3073, 0.2602, 0.9482], ["O", 0.8335, 0.8705, 0.5888], ["Ba", 0.2448, 0.5893, 0.7513], ["Si", 0.5019, 0.8262, 0.9528], ["O", 0.829, 0.4597, 0.7295], ["O", 0.8667, 0.2158, 0.5969], ["O", 0.273, 0.3646, 0.9659], ["O", 0.5463, 0.9119, 0.8099], ["O", 0.4894, 0.0177, 0.6026], ["O", 0.4135, 0.0547, 0.8015], ["Ba", 0.8338, 0.1685, 0.7079], ["Ba", 0.6807, 0.1919, 0.6356], ["O", 0.6411, 0.8248, 0.9635], ["Si", 0.0083, 0.061, 0.9349], ["Si", 0.5933, 0.3808, 0.9141], ["O", 0.6816, 0.945, 0.7347], ["O", 0.5773, 0.8857, 0.8625], ["O", 0.1709, 0.093, 0.6581], ["O", 0.7182, 0.141, 0.8394]]}, "definitions": "The barrier for holes is the channel's valence edge less the insulator's, and that for electrons is the insulator's conduction edge less the channel's. By our own rule, the glass's valence edge passes over one filled level for every 20 anions, which in oxides usually puts it 0.2 to 0.7 eV under the highest, and with nitrogen can put it further. Its conduction edge passes over up to as many empty levels that are spread over fewer than ten atoms.", "run_times": ["r²SCAN and HSE06 on the channel's crystal (4 atoms): 11 s on 16 vCPUs (Intel Xeon).", "melt, quench and vibrations of the glass with PET-MAD, 6 runs (105 atoms): 1,019 to 1,570 s each on 4 vCPUs (AMD EPYC, Intel Xeon).", "r²SCAN relaxation of the glass in the DFT code, 6 runs (105 atoms): 133 to 418 s each on 16 vCPUs (AMD EPYC).", "levels of the glass in the DFT code, once with HSE06 and twice with dielectric-dependent PBE0, 6 runs (105 atoms): 228 to 705 s each on 16 vCPUs (AMD EPYC, Intel Xeon).", "melt and quench of the insulator on the channel with PET-MAD, 10 runs (287 atoms): 777 to 1,509 s each on 16 vCPUs (AMD EPYC, Intel Xeon).", "r²SCAN relaxation of the stack in the DFT code, 10 runs (377 atoms): 373 to 1,423 s each on 16 vCPUs (AMD EPYC, Intel Xeon)."]}